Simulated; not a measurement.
{"formula": "KNaPu2Br8", "space_group": "P2/m", "property": "orbital make-up of the electronic states", "method": {"name": "r²SCAN+U (U = 1 eV on Pu), with Löwdin's projections of the states", "program": "dft", "known_error": "We haven't tested it with a U on an f shell, and without a U another choice of orbitals often changes a share by 10 to 60% of itself, and typically moves a centre by 0.1 eV, or by 0.3 for an early metal's d and 0.7 for a metal's p."}, "notes": ["The DFT code projects the states on free atoms' orbitals, made orthogonal by Löwdin's method, and our own script averages over energy, so counts and shares are approximate.", "A shell's centre is the mean energy of the middle 80% of its filled states, over all its element's atoms, and its marks are the means around their 10% and 90% points. Its count includes its share of the bonds, so a formally empty shell has one too.", "Energies are from the valence-band top, and states are counted down to −12 eV, or −17 for K 3p, Pu 6d and Br 4p. A shell may have gaps between its marks, so its centre is a mean and needn't be a level. Weight in a distant band can pull a mark far out, and the centre too.", "The U lowers the filled states of the shell that it acts on and raises the empty ones, so these figures depend on its size.", "In reality the 5f states of Pu are much changed by spin–orbit coupling and by correlation, which are left out, so their figures are only a rough guide.", "The shares of the highest filled and the lowest empty state are means over any states that are degenerate with them. Those within 0.3 eV can differ, since a flatter band nearby can outweigh that state.", "The rest of the states lies in shells that aren't named, such as most elements' outer s, or in no orbital, as between the atoms. Most metals' empty p shells aren't projected on, so their neighbours' counts and shares take in part of that weight.", "The d shell of Pu is wide enough to take in part of the neighbours' states, so its weight in the filled states can be too high.", "These states are calculated without spin–orbit coupling, which would split Br 4p.", "The remaining notes are on the crystal's structure and ground state.", "With spin–orbit coupling a gap in r²SCAN+U is usually too narrow, so it needn't be nearer the real one than the gap without.", "r²SCAN+U can choose the wrong magnetic order, or give one to a crystal that really has none."], "caution": "The crystal's structure or ground state is in some doubt; see the notes after the results.", "values": {"filled_shells": {"K 3p": {"electrons_per_atom": 6.0, "centre_eV": -12.22, "lower_mark_eV": -12.4, "upper_mark_eV": -12.2}, "Pu 6d": {"electrons_per_atom": 1.8, "centre_eV": null, "lower_mark_eV": null, "upper_mark_eV": -1.5}, "Pu 5f": {"electrons_per_atom": 5.3, "centre_eV": -0.51, "lower_mark_eV": -1.7, "upper_mark_eV": 0.0}, "Br 4p": {"electrons_per_atom": 5.4, "centre_eV": -1.78, "lower_mark_eV": -2.8, "upper_mark_eV": -0.9}}, "shares_within_0.3_eV_of_the_valence_band_top_percent": {"Pu 5f": 81, "Br 4p": 18, "the rest": 1}, "shares_within_0.3_eV_of_the_conduction_band_bottom_percent": {"Pu 5f": 92, "Br 4p": 7, "the rest": 1}, "shares_of_the_highest_filled_state_percent": {"Pu 5f": 98, "Br 4p": 2}, "shares_of_the_lowest_empty_state_percent": {"Pu 5f": 95, "Br 4p": 4, "the rest": 1}}, "structure": {"cell": {"a": 6.836, "b": 8.997, "c": 7.158, "beta": 93.16}, "sites": [["K", "1a", 0, 0, 0], ["Na", "1b", 0, 0.5, 0], ["Pu", "2l", 0.5, 0.2549, 0.5], ["Br", "2m", 0.2773, 0, 0.636], ["Br", "2n", 0.2715, 0.5, 0.6489], ["Br", "4o", 0.2532, 0.2681, 0.1707]], "relaxed_in": "r²SCAN+U (U = 1 eV on Pu)", "starting_structure": "a calculated one from the Alexandria database"}, "ground_state": {"method": "r²SCAN+U", "program": "dft", "energy_above_hull_meV_per_atom": 38, "magnetic_order": "antiferromagnetic", "kind_of_order_is_decided_in_this_method": false}, "notes_on_the_results": {"notes": ["Part of Pu 6d lies far down, among the s bands, which pull its lower mark down to −14.1 eV, and can pull its centre too, which comes out at −4.36 eV, so neither is given as a value.", "The highest energy at which K 3p holds most of the states is −12.13 eV, and the next band begins 8.65 eV above that.", "The remaining notes are on the crystal's structure and ground state.", "The ground state's moments on plutonium are the spins alone, without the orbital moments that spin–orbit coupling brings. The real moments on plutonium, and their order, may be quite different, or they may vanish.", "The magnetic order is undecided, since the lowest states are too close to rank with confidence.", "The gap depends on the order: in r²SCAN+U and on the same k-points, another state, with a net moment of 10.0 μB per formula unit, has a gap that is 0.25 eV narrower.", "The electrons with a U may settle in several states, and this is the lowest that a search found in this cell."]}, "run_times": {"this_property": ["r²SCAN+U single point with density of states (12 atoms, 48 k-points, 448-point k-mesh for the density of states, spin-polarised): 3.0 min on 16 vCPUs (Intel Xeon)."]}}